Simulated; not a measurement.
{"formula": "MgB2S4O16", "space_group": "C2/c", "property": "effective masses", "method": {"name": "r²SCAN without spin–orbit coupling or phonons, as the bare bands' conductivity masses, averaged over each edge's carriers at 300 K", "program": "The DFT code and BoltzTraP2 26.3.1", "known_error": "We have no test on bands as narrow as its holes', whose masses depend strongly on the functional, and whose real carriers often hop as small polarons, while in our tests the electrons' masses of 12 semiconductors were 8% off HSE06's."}, "notes": ["A carrier's mass is the harmonic mean over directions.", "The distance to the next band is the least at one k-point, among the states within 0.1 eV of the edge.", "A density-of-states mass gives the effective density of states at 300 K, and can lie under the conductivity mass where a band isn't parabolic.", "Values are capped at 50 mₑ. A heavier mass is only rough, and the interpolation's noise can make it far too light.", "Coordinates of k are in the reciprocal axes of the conventional cell.", "The remaining notes are on the crystal's structure and ground state.", "The gap in r²SCAN is typically 20 to 30% too narrow, by our tests."], "values": {"electron_mass_mₑ": 0.64, "electron_masses_by_direction_mₑ": {"along b": 0.59, "at 8° from [101]": 0.65, "at 5° from [10−1]": 0.69}, "electron_density_of_states_mass_mₑ": 0.63, "effective_density_of_conduction_states_at_300_K_per_cm3": 1.3e+19, "conduction_bottom_at": "Γ", "distance_to_the_next_conduction_band_eV": 0.56, "hole_mass_mₑ": 31, "hole_masses_by_direction_mₑ": {"at 15° from the normal to the ab plane": 16, "at 15° from a": 49, "along b": "over 50"}, "hole_density_of_states_mass_mₑ": 20, "effective_density_of_valence_states_at_300_K_per_cm3": 2.2e+21, "valence_top_at": "near k = (0.79, 0, −0.25)", "distance_to_the_next_valence_band_eV": 0.0}, "structure": {"cell": {"a": 17.484, "b": 5.355, "c": 14.377, "beta": 126.06}, "sites": [["Mg", "4e", 0, 0.0916, 0.25], ["B", "8f", 0.2321, 0.2264, 0.1254], ["S", "8f", 0.1312, 0.0764, 0.6657], ["S", "8f", 0.1347, 0.4165, 0.906], ["O", "8f", 0.0778, 0.291, 0.6038], ["O", "8f", 0.0793, 0.3606, 0.3728], ["O", "8f", 0.0839, 0.1844, 0.8684], ["O", "8f", 0.0919, 0.0897, 0.2071], ["O", "8f", 0.1503, 0.0761, 0.0912], ["O", "8f", 0.1955, 0.4442, 0.8626], ["O", "8f", 0.2048, 0.4193, 0.0368], ["O", "8f", 0.2334, 0.1432, 0.7682]], "relaxed_in": "r²SCAN", "starting_structure": "a calculated one from the Open Quantum Materials Database"}, "ground_state": {"method": "r²SCAN", "program": "dft", "energy_above_hull_meV_per_atom": 0, "magnetic_order": "none"}, "notes_on_the_results": {"notes": ["The valence band comes within 0.02 eV of its top at Γ too.", "Holes, whose edge lies at a point near k = (0.79, 0, −0.25): 16.4 mₑ at 15° from the normal to the ab plane, 49.0 at 15° from a and 68 along b, with a harmonic mean of 31.2. Their band comes within 0.02 eV of that edge at Γ, where the gap counts as direct. Their density-of-states mass, with all bands and valleys, is 19.8 mₑ. At the edge's own wavevector, the next band lies 0.04 eV lower. Among the states within 0.1 eV of the edge, that vertical distance falls to zero."]}, "run_times": {"this_property": ["r²SCAN single point with band energies, 6 runs (46 atoms, 20 k-points): from 7 s (bands at 1 k-point) to 1.9 min (bands at 320 k-points) on 16 vCPUs (AMD EPYC), summing to 4.8 min.", "BoltzTraP2, band interpolation and Boltzmann transport (46 atoms, 11 bands, 322 irreducible k-points): 5 s on 4 vCPUs (AMD EPYC).", "Together these used 78 vCPU-minutes."]}}